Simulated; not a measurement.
{"formula": "NpPu2N3", "space_group": "Immm", "property": "orbital make-up of the electronic states", "method": {"name": "r²SCAN, with Löwdin's projections of the states", "program": "our DFT code", "known_error": "In our tests on 61 crystals, our DFT code and VASP agreed within 0.05 eV on a centre and 1 point on a share nine times in ten, but another choice of orbitals often changes a share by 10 to 60% of itself, and typically moves a centre by 0.1 eV, or by 0.3 for an early metal's d and 0.7 for a metal's p."}, "notes": ["Our DFT code projects the states on free atoms' orbitals, made orthogonal by Löwdin's method, and our own script averages over energy, so counts and shares are approximate.", "A shell's centre is the mean energy of the middle 80% of its filled states, over all its element's atoms, and its marks are the means around their 10% and 90% points. Its count includes its share of the bonds, so a formally empty shell has one too.", "What a shell has below the lowest energy that is counted, as in the 2s bands of N, O and F, is left out, so its count can be short.", "Energies are from the Fermi level, and states are counted down to −12 eV. A shell may have gaps between its marks, so its centre is a mean and needn't be a level. Weight in a distant band can pull a mark far out, and the centre too.", "In reality the 5f states of Np and Pu are much changed by spin–orbit coupling and by correlation, which are left out, so their figures are only a rough guide.", "Densities of states are of both spins, and are converged to about 5%, except beside narrow peaks and in dips. Those at the Fermi level are averaged over about 0.1 eV, so beside a steep edge they take in its tail.", "The rest of the states lies in shells that aren't named, such as most elements' outer s, or in no orbital, as between the atoms. Most metals' empty p shells aren't projected on, so their neighbours' counts and shares take in part of that weight.", "The d shells of Np and Pu are wide enough to take in part of the neighbours' states, so their weight in the filled states and at the Fermi level can be too high.", "The remaining notes are on the crystal's structure and ground state.", "A partly filled 5f shell has several states in r²SCAN, and a calculation can end in one that is up to 0.1 eV per atom above the lowest, with another gap and another ranking of the magnetic orders. In our tests, r²SCAN's volumes for metals with moments on uranium, plutonium or americium ran from 6% too small to 15% too large.", "The ground state's moments on neptunium and plutonium are the spins alone, without the orbital moments that spin–orbit coupling brings. The real moments on neptunium and plutonium, and their order, may be quite different, and in many such metals they vanish.", "DFT can miss strong correlation in the 5f bands of neptunium and plutonium, so the real states at the Fermi level may be quite different.", "r²SCAN can give a metal moments that are too large, or that the real one lacks, and can choose the wrong order."], "caution": "The crystal's structure or ground state is in some doubt; see the notes after the results.", "values": {"filled_shells": {"Np 6d": {"electrons_per_atom": 1.8, "centre_eV": -3.1, "lower_mark_eV": -4.9, "upper_mark_eV": -0.8}, "Np 5f": {"electrons_per_atom": 3.8, "centre_eV": -1.22, "lower_mark_eV": -3.2, "upper_mark_eV": -0.5}, "Pu 6d": {"electrons_per_atom": 1.7, "centre_eV": -2.92, "lower_mark_eV": -4.9, "upper_mark_eV": -0.6}, "Pu 5f": {"electrons_per_atom": 5.1, "centre_eV": -1.32, "lower_mark_eV": -2.9, "upper_mark_eV": -0.4}, "N 2p": {"electrons_per_atom": 3.8, "centre_eV": -3.42, "lower_mark_eV": -4.8, "upper_mark_eV": -2.0}}, "states_at_the_fermi_level_per_eV_per_atom": 0.71, "mean_states_per_eV_per_atom_in_ranges_from_the_fermi_level": {"−1.5 to 0 eV": 1.29, "−0.3 to 0 eV": 0.59, "0 to 0.3 eV": 0.76, "0 to 1.5 eV": 1.09}, "shares_at_the_fermi_level_percent": {"Pu 5f": 73, "Np 5f": 12, "Pu 6d": 10, "Np 6d": 3, "N 2p": 1, "the rest": 1}, "states_at_the_fermi_level_per_eV_per_atom_of_its_element": {"Np 6d": 0.11, "Np 5f": 0.51, "Pu 6d": 0.21, "Pu 5f": 1.54, "N 2p": 0.021}}, "structure": {"cell": {"a": 3.501, "b": 4.951, "c": 10.525}, "sites": [["Np", "2a", 0, 0, 0], ["Pu", "4i", 0, 0, 0.3319], ["N", "2d", 0.5, 0, 0.5], ["N", "4j", 0.5, 0, 0.1608]], "relaxed_in": "r²SCAN", "starting_structure": "a calculated one from the Alexandria database"}, "ground_state": {"method": "r²SCAN", "program": "our DFT code", "energy_above_hull_meV_per_atom": 6, "magnetic_order": "antiferromagnetic"}, "notes_on_the_results": {"notes": ["Within 1.5 eV of the Fermi level the density of states, per eV and atom and averaged over about 0.1 eV, is highest (2.16) at −1.15 eV. It stays above half of that from −1.73 to −0.78 eV, which reaches beyond those 1.5 eV. Within 1.5 eV of the Fermi level it is lowest (0.59) at −0.30 eV.", "The remaining notes are on the crystal's structure and ground state.", "Spin–orbit coupling takes the ground state's density of states at the Fermi level from 0.71 to 0.95 per eV per atom. So large a change may come from a sharp peak, and is then unreliable."]}, "run_times": {"this_property": ["Our DFT code, r²SCAN single point with density of states (12 atoms, 280 k-points, 1,729-point k-mesh for the density of states, spin-polarised): 12 min on 16 vCPUs (Intel Xeon)."]}}